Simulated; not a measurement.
{"formula": "Ca3Al2Si3O12", "space_group": "Ia-3d", "property": "effective masses", "method": {"name": "r²SCAN without spin–orbit coupling or phonons, as the bare bands' conductivity masses, averaged over each edge's carriers at 300 K", "program": "The DFT code and BoltzTraP2 26.3.1", "known_error": "We have no test on bands as narrow as its holes', whose masses depend strongly on the functional, and whose real carriers often hop as small polarons, while in our tests the electrons' masses of 12 semiconductors were 8% off HSE06's."}, "notes": ["The distance to the next band is the least at one k-point, among the states within 0.1 eV of the edge.", "The remaining notes are on the crystal's structure and ground state.", "The gap in r²SCAN is typically 20 to 30% too narrow, by our tests."], "values": {"electron_mass_mₑ": 0.64, "electron_density_of_states_mass_mₑ": 0.62, "effective_density_of_conduction_states_at_300_K_per_cm3": 1.2e+19, "conduction_bottom_at": "Γ", "distance_to_the_next_conduction_band_eV": 0.34, "hole_mass_mₑ": 6.9, "hole_density_of_states_mass_mₑ": 11, "effective_density_of_valence_states_at_300_K_per_cm3": 8.8e+20, "valence_top_at": "Γ", "distance_to_the_next_valence_band_eV": 0.0}, "structure": {"cell": {"a": 11.846}, "sites": [["Ca", "24c", 0.125, 0, 0.25], ["Al", "16a", 0, 0, 0], ["Si", "24d", 0.375, 0, 0.25], ["O", "96h", 0.0383, 0.0451, 0.6512]], "relaxed_in": "r²SCAN", "starting_structure": "a measured one from the Crystallography Open Database"}, "ground_state": {"method": "r²SCAN", "program": "dft", "energy_above_hull_meV_per_atom": 0, "magnetic_order": "none"}, "notes_on_the_results": {"notes": ["Three bands meet at the valence top."]}, "run_times": {"this_property": ["r²SCAN single point with band energies, 2 runs (80 atoms, 3×3×3 k-mesh): 3 s (bands at 8 k-points) and 4 s (bands at 41 k-points) on one H100 GPU.", "r²SCAN single point with band energies (80 atoms, 3×3×3 k-mesh, bands at 8 k-points): 35 s on 4 vCPUs (AMD EPYC 9R45).", "r²SCAN single point with band energies, 3 runs (80 atoms, 3×3×3 k-mesh): from 49 s (bands at 64 k-points) to 4.5 min (bands at 320 k-points) on 16 vCPUs, summing to 7.8 min.", "BoltzTraP2, band interpolation and Boltzmann transport (80 atoms, 22 bands, 93 irreducible k-points): 4 s on 4 vCPUs (Intel Xeon).", "Together these used 2.1 vCPU-hours and 7 s of an H100."]}}